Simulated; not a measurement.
{"formula": "Ca4DyO(BO3)3", "space_group": "Cm", "property": "infrared spectrum", "method": {"name": "r²SCAN, from the harmonic vibrations at Γ and the Born charges", "program": "our DFT code", "known_error": "In our tests of r²SCAN on 200 measured infrared and Raman lines of 41 crystals, half of the frequencies were within 1.6% and nine in ten within 7%, soft ones worst, but no intensity was compared with a measurement; none of those tests used our PAW files with 4f in the core."}, "notes": ["By symmetry, the optical modes are 27A′ + 24A″, seen in both Raman and infrared spectra.", "Only a few kinds of bond are examined in naming a mode's motion, so it may also stretch others.", "The lines are at their harmonic, transverse frequencies. Stability away from Γ wasn't calculated. Intensities are areas, averaged over directions and for a mole of the formula as it's written. A relative one has the largest as 100. Brackets give the direction of the field that is absorbed. Only the main shares of the kinetic energy are given.", "The remaining notes are on the crystal's structure and ground state.", "Dy is calculated as trivalent, with its 4f electrons held in the core, so their moment and levels are left out. Its PAW file is pslibrary's, regenerated with an added f projector that was set by agreement with VASP.", "The gap in r²SCAN is usually too narrow, but the 4f levels that are left out, above all Pr's and Tb's, can really lie inside a wide gap, and make the real one narrower still."], "structure": {"cell": {"a": 8.057, "b": 15.962, "c": 3.525, "beta": 101.24}, "sites": [["Ca", "4b", 0, 0.112, 0], ["Ca", "4b", 0.1206, 0.317, 0.3254], ["Dy", "2a", 0.3612, 0, 0.6748], ["B", "2a", 0.7315, 0, 0.372], ["B", "4b", 0.3085, 0.1937, 0.754], ["O", "2a", 0.1896, 0, 0.0958], ["O", "2a", 0.557, 0, 0.2755], ["O", "4b", 0.1498, 0.1727, 0.5572], ["O", "4b", 0.318, 0.4253, 0.4201], ["O", "4b", 0.3304, 0.2681, 0.9526], ["O", "4b", 0.4445, 0.1407, 0.7485]], "relaxed_in": "r²SCAN", "starting_structure": "a calculated one from the Open Quantum Materials Database"}, "values": {"infrared_active_lines": 51, "strongest_line_cm-1": 1258, "its_intensity_km_per_mol": 3161, "total_intensity_km_per_mol": 13289, "highest_polar_longitudinal_frequency_cm-1": 1365, "lines": [{"frequency_cm-1": 56, "symmetry": "A″ (∥ b)", "relative_intensity": 0, "raman_active": true, "kinetic_energy": "O 47%, Ca 30%, Dy 22%"}, {"frequency_cm-1": 94, "symmetry": "A′ (⊥ b)", "relative_intensity": 1, "raman_active": true, "kinetic_energy": "Dy 52%, O 27%, Ca 18%"}, {"frequency_cm-1": 106, "symmetry": "A″ (∥ b)", "relative_intensity": 0, "raman_active": true, "kinetic_energy": "Ca 60%, O 38%"}, {"frequency_cm-1": 112, "symmetry": "A′ (⊥ b)", "relative_intensity": 1, "raman_active": true, "kinetic_energy": "Ca 58%, O 32%"}, {"frequency_cm-1": 127, "symmetry": "A′ (⊥ b)", "relative_intensity": 0, "raman_active": true, "kinetic_energy": "O 42%, Ca 27%, Dy 24%"}, {"frequency_cm-1": 136, "symmetry": "A″ (∥ b)", "relative_intensity": 6, "raman_active": true, "kinetic_energy": "Ca 49%, O 40%"}, {"frequency_cm-1": 144, "symmetry": "A″ (∥ b)", "relative_intensity": 0, "raman_active": true, "kinetic_energy": "Ca 60%, O 40%"}, {"frequency_cm-1": 152, "symmetry": "A′ (⊥ b)", "relative_intensity": 1, "raman_active": true, "kinetic_energy": "Ca 52%, Dy 29%, O 16%"}, {"frequency_cm-1": 162, "symmetry": "A″ (∥ b)", "relative_intensity": 2, "raman_active": true, "kinetic_energy": "O 59%, Dy 24%"}, {"frequency_cm-1": 174, "symmetry": "A′ (⊥ b)", "relative_intensity": 5, "raman_active": true, "kinetic_energy": "O 61%, Ca 35%"}, {"frequency_cm-1": 198, "symmetry": "A″ (∥ b)", "relative_intensity": 3, "raman_active": true, "kinetic_energy": "Ca 65%, O 30%"}, {"frequency_cm-1": 213, "symmetry": "A″ (∥ b)", "relative_intensity": 5, "raman_active": true, "kinetic_energy": "O 57%, Ca 33%"}, {"frequency_cm-1": 239, "symmetry": "A″ (∥ b)", "relative_intensity": 6, "raman_active": true, "kinetic_energy": "O 64%, Ca 25%", "motion": "shifts BO₃ groups"}, {"frequency_cm-1": 244, "symmetry": "A′ (⊥ b)", "relative_intensity": 13, "raman_active": true, "kinetic_energy": "O 53%, Ca 38%"}, {"frequency_cm-1": 245, "symmetry": "A″ (∥ b)", "relative_intensity": 0, "raman_active": true, "kinetic_energy": "O 56%, Ca 35%"}, {"frequency_cm-1": 249, "symmetry": "A′ (⊥ b)", "relative_intensity": 4, "raman_active": true, "kinetic_energy": "O 68%, Ca 24%"}, {"frequency_cm-1": 253, "symmetry": "A′ (⊥ b)", "relative_intensity": 15, "raman_active": true, "kinetic_energy": "O 73%"}, {"frequency_cm-1": 262, "symmetry": "A′ (⊥ b)", "relative_intensity": 1, "raman_active": true, "kinetic_energy": "O 56%, Ca 39%"}, {"frequency_cm-1": 271, "symmetry": "A″ (∥ b)", "relative_intensity": 0, "raman_active": true, "kinetic_energy": "O 81%, Ca 17%", "motion": "turns BO₃ groups"}, {"frequency_cm-1": 282, "symmetry": "A′ (⊥ b)", "relative_intensity": 6, "raman_active": true, "kinetic_energy": "Ca 61%, O 33%"}, {"frequency_cm-1": 294, "symmetry": "A′ (⊥ b)", "relative_intensity": 9, "raman_active": true, "kinetic_energy": "Ca 45%, O 40%"}, {"frequency_cm-1": 296, "symmetry": "A″ (∥ b)", "relative_intensity": 1, "raman_active": true, "kinetic_energy": "O 59%, Ca 35%"}, {"frequency_cm-1": 300, "symmetry": "A″ (∥ b)", "relative_intensity": 16, "raman_active": true, "kinetic_energy": "O 54%, Ca 37%"}, {"frequency_cm-1": 303, "symmetry": "A′ (⊥ b)", "relative_intensity": 2, "raman_active": true, "kinetic_energy": "O 60%, Ca 32%"}, {"frequency_cm-1": 303, "symmetry": "A″ (∥ b)", "relative_intensity": 1, "raman_active": true, "kinetic_energy": "O 56%, Ca 39%"}, {"frequency_cm-1": 310, "symmetry": "A′ (⊥ b)", "relative_intensity": 7, "raman_active": true, "kinetic_energy": "O 66%, Ca 32%"}, {"frequency_cm-1": 312, "symmetry": "A″ (∥ b)", "relative_intensity": 0, "raman_active": true, "kinetic_energy": "O 73%, Ca 23%", "motion": "turns BO₃ groups"}, {"frequency_cm-1": 323, "symmetry": "A′ (⊥ b)", "relative_intensity": 28, "raman_active": true, "kinetic_energy": "O 61%, Ca 32%"}, {"frequency_cm-1": 330, "symmetry": "A″ (∥ b)", "relative_intensity": 11, "raman_active": true, "kinetic_energy": "O 57%, Ca 38%"}, {"frequency_cm-1": 340, "symmetry": "A′ (⊥ b)", "relative_intensity": 3, "raman_active": true, "kinetic_energy": "O 68%, Ca 25%"}, {"frequency_cm-1": 379, "symmetry": "A″ (∥ b)", "relative_intensity": 1, "raman_active": true, "kinetic_energy": "O 87%"}, {"frequency_cm-1": 386, "symmetry": "A′ (⊥ b)", "relative_intensity": 12, "raman_active": true, "kinetic_energy": "O 97%", "motion": "stretches Dy–O"}, {"frequency_cm-1": 464, "symmetry": "A′ (⊥ b)", "relative_intensity": 7, "raman_active": true, "kinetic_energy": "O 95%", "motion": "stretches Dy–O"}, {"frequency_cm-1": 589, "symmetry": "A″ (∥ b)", "relative_intensity": 1, "raman_active": true, "kinetic_energy": "O 90%", "motion": "bends BO₃ groups"}, {"frequency_cm-1": 598, "symmetry": "A″ (∥ b)", "relative_intensity": 0, "raman_active": true, "kinetic_energy": "O 90%", "motion": "bends BO₃ groups"}, {"frequency_cm-1": 602, "symmetry": "A′ (⊥ b)", "relative_intensity": 0, "raman_active": true, "kinetic_energy": "O 89%", "motion": "bends BO₃ groups"}, {"frequency_cm-1": 611, "symmetry": "A′ (⊥ b)", "relative_intensity": 1, "raman_active": true, "kinetic_energy": "O 91%", "motion": "bends BO₃ groups"}, {"frequency_cm-1": 624, "symmetry": "A″ (∥ b)", "relative_intensity": 0, "raman_active": true, "kinetic_energy": "O 93%", "motion": "bends BO₃ groups"}, {"frequency_cm-1": 631, "symmetry": "A′ (⊥ b)", "relative_intensity": 1, "raman_active": true, "kinetic_energy": "O 90%", "motion": "bends BO₃ groups"}, {"frequency_cm-1": 738, "symmetry": "A′ (⊥ b)", "relative_intensity": 5, "raman_active": true, "kinetic_energy": "B 79%, O 21%", "motion": "bends BO₃ groups"}, {"frequency_cm-1": 744, "symmetry": "A″ (∥ b)", "relative_intensity": 1, "raman_active": true, "kinetic_energy": "B 80%, O 20%", "motion": "bends BO₃ groups"}, {"frequency_cm-1": 747, "symmetry": "A′ (⊥ b)", "relative_intensity": 10, "raman_active": true, "kinetic_energy": "B 78%, O 21%", "motion": "bends BO₃ groups"}, {"frequency_cm-1": 938, "symmetry": "A″ (∥ b)", "relative_intensity": 0, "raman_active": true, "kinetic_energy": "O 99%", "motion": "stretches B–O symmetrically"}, {"frequency_cm-1": 940, "symmetry": "A′ (⊥ b)", "relative_intensity": 0, "raman_active": true, "kinetic_energy": "O 99%", "motion": "stretches B–O symmetrically"}, {"frequency_cm-1": 951, "symmetry": "A′ (⊥ b)", "relative_intensity": 0, "raman_active": true, "kinetic_energy": "O 100%", "motion": "stretches B–O symmetrically"}, {"frequency_cm-1": 1232, "symmetry": "A′ (⊥ b)", "relative_intensity": 66, "raman_active": true, "kinetic_energy": "B 75%, O 25%", "motion": "stretches B–O antisymmetrically"}, {"frequency_cm-1": 1258, "symmetry": "A″ (∥ b)", "relative_intensity": 100, "raman_active": true, "kinetic_energy": "B 75%, O 25%", "motion": "stretches B–O antisymmetrically"}, {"frequency_cm-1": 1274, "symmetry": "A′ (⊥ b)", "relative_intensity": 62, "raman_active": true, "kinetic_energy": "B 73%, O 27%", "motion": "stretches B–O antisymmetrically"}, {"frequency_cm-1": 1293, "symmetry": "A″ (∥ b)", "relative_intensity": 0, "raman_active": true, "kinetic_energy": "B 75%, O 25%", "motion": "stretches B–O antisymmetrically"}, {"frequency_cm-1": 1316, "symmetry": "A′ (⊥ b)", "relative_intensity": 0, "raman_active": true, "kinetic_energy": "B 72%, O 28%", "motion": "stretches B–O antisymmetrically"}, {"frequency_cm-1": 1356, "symmetry": "A″ (∥ b)", "relative_intensity": 0, "raman_active": true, "kinetic_energy": "B 70%, O 30%", "motion": "stretches B–O antisymmetrically"}]}, "ground_state": {"method": "r²SCAN", "program": "our DFT code", "energy_above_hull_meV_per_atom": 3, "magnetic_order_without_4f_moments": "none"}, "notes_on_the_results": {"notes": ["The Born charges, as means over directions and each element's atoms, are 2.40 for Ca, 3.70 for Dy, 1.99 for B and −1.93 for O. A line's dipole needn't follow from the mean Born charges, since their principal values run from 0.43 to 3.00 for B and from −2.91 to −1.33 for O."]}, "run_times": {"this_property": ["Our DFT code, r²SCAN DFPT Γ-point phonons, permittivity and Born charges with their ground state (18 atoms, 48 k-points): 8.5 min on 16 vCPUs (AMD EPYC)."]}}